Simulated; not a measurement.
{"formula": "Sr2ZnNbO6", "space_group": "R-3", "property": "band gap", "method": {"name": "HSE06, without phonons or spin–orbit coupling", "program": "dft", "known_error": "In our tests HSE06 and r²SCAN disagreed on which magnets are half-metals, as on Co₂MnSi and Co₂FeSi, and we have no test of one spin's gap against measurement."}, "notes": ["HSE06 exaggerates a metal's splitting of the spins, and can make a half-metal of one that really has no such gap, or no moments.", "The calculation keeps the crystal's symmetry, so it could miss a gap that needs orbitals or charges to order, or atoms to pair.", "The remaining notes are on the crystal's structure and ground state.", "Without a U, r²SCAN can turn an insulating oxide or halide with moments into a metal.", "r²SCAN can give a metal moments that are too large, or that the real one lacks, and can choose the wrong order."], "structure": {"cell": {"a": 5.64, "c": 13.671}, "sites": [["Sr", "6c", 0, 0, 0.2495], ["Zn", "3a", 0, 0, 0], ["Nb", "3b", 0, 0, 0.5], ["O", "18f", 0.0053, 0.4607, 0.2491]], "relaxed_in": "r²SCAN", "starting_structure": "a calculated one from the Open Quantum Materials Database"}, "values": {"band_gap_eV": 0.0, "gap_of_one_spin_eV": 5.5, "sizes_of_the_largest_moments_within_atomic_spheres_μB": {"O": 0.15, "Zn": 0.13}}, "ground_state": {"method": "r²SCAN", "program": "dft", "energy_above_hull_meV_per_atom": 69, "band_gap_eV": 0.0, "magnetic_order": "ferromagnetic"}, "notes_on_the_results": {"notes": ["It is a half-metal in HSE06: the majority spin has a gap of 5.50 eV, with the Fermi level about 0.5 eV above the gap's lower edge.", "In r²SCAN it is a half-metal too."]}, "run_times": {"this_property": ["HSE06 single point with band energies (10 atoms, 5×5×5 k-mesh, bands at 9 k-points, spin-polarised): 54 s on 16 vCPUs (Intel Xeon).", "PBEsol+U single point (10 atoms, 3×3×3 k-mesh, spin-polarised): 6 s on 4 vCPUs (Intel Xeon).", "HSE06 single point (10 atoms, 5×5×5 k-mesh, spin-polarised): 42 s on 16 vCPUs (Intel Xeon).", "Together these used 26 vCPU-minutes."]}}